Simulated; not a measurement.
{"formula": "ScHfRh2", "space_group": "Fm-3m", "property": "plasma frequency and Fermi velocity", "method": {"name": "r²SCAN", "program": "The DFT code and BoltzTraP2 26.3.1", "known_error": "In our tests on 28 metals, its plasma frequencies missed the measured ones by 13% in the median and were mostly too high, most of all in the magnets Fe and FeSn, at 1.7 and 2.6 times the measured."}, "notes": ["BoltzTraP2 interpolated the bands from 104 irreducible k-points. The sums over the Fermi surface are at 300 K, without spin–orbit coupling. The plasma frequency is Drude's, unscreened. All electrons are taken to have one mean free path λ, which isn't calculated. Correlations that make electrons heavier are left out."], "structure": {"cell": {"a": 6.468}, "sites": [["Sc", "4a", 0, 0, 0], ["Hf", "4b", 0.5, 0.5, 0.5], ["Rh", "8c", 0.25, 0.25, 0.25]], "relaxed_in": "r²SCAN", "starting_structure": "a calculated one from the Materials Project"}, "values": {"plasma_frequency_eV": 5.86, "rms_fermi_velocity_1e5_m_per_s": 5.4, "resistivity_times_mean_free_path_1e-16_ohm_m2": 8.28}, "ground_state": {"method": "r²SCAN", "program": "dft", "energy_above_hull_meV_per_atom": 22, "magnetic_order": "none"}, "notes_on_the_results": {"notes": ["On their own k-mesh, these sums have 0.76 states per eV and atom at the Fermi level."]}, "run_times": {"this_property": ["r²SCAN single point with band energies, 3 runs (4 atoms, 9×9×9 k-mesh): from 6 s (bands at 47 k-points) to 12 s (bands at 320 k-points) on 4 vCPUs (AMD EPYC), summing to 24 s.", "BoltzTraP2, band interpolation and Boltzmann transport, 2 runs (4 atoms, 4 bands): 8 s (104 irreducible k-points) and 9 s (47 irreducible k-points) on 4 vCPUs (AMD EPYC).", "Together these used 2.7 vCPU-minutes."]}}